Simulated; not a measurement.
{"formula": "SrAl3(BO3)4", "space_group": "R32", "property": "refractive index and optical absorption", "method": {"name": "r²SCAN by independent particles, moved to HSE06's gap, without excitons, local fields, phonons or spin–orbit coupling", "program": "dft", "known_error": "Our tests don't cover a spectrum that fails its checks."}, "notes": ["Optical spectrum by independent particles, in the DFT code with r²SCAN, without excitons, local fields, phonons or spin–orbit coupling. Every transition is moved up by 0.20 eV, which makes the least direct gap 0.31 eV, as in HSE06. That is also its band gap.", "Coordinates of k are in the reciprocal axes of the conventional cell.", "The remaining notes are on the crystal's structure and ground state.", "By the formula's charges, its anions' p bands have holes, which r²SCAN tends to spread too far. A real crystal would probably trap those, on single anions or between two, and so have a wider gap.", "r²SCAN can choose the wrong magnetic order, or give one to a crystal that really has none."], "caution": "Some of these results are doubtful; see the notes after them.", "structure": {"cell": {"a": 9.328, "c": 7.45}, "sites": [["Sr", "3a", 0, 0, 0], ["Al", "9d", 0.5585, 0, 0], ["B", "3b", 0, 0, 0.5], ["B", "9e", 0.4394, 0, 0.5], ["O", "9e", 0.589, 0, 0.5], ["O", "9e", 0.8519, 0, 0.5], ["O", "18f", 0.0361, 0.2256, 0.1982]], "relaxed_in": "r²SCAN", "starting_structure": "a calculated one from the Alexandria database"}, "values": {"refractive_index_at_589_nm": null, "onset_of_direct_absorption_at_1_per_μm_eV": null}, "ground_state": {"method": "r²SCAN", "program": "dft", "energy_above_hull_meV_per_atom": 64, "magnetic_order": "ferromagnetic", "kind_of_order_is_decided_in_this_method": false}, "notes_on_the_results": {"notes": ["The unshifted direct gap is under 0.15 eV. The dipoles grow as one over that gap, and a shift doesn't shrink them, so the absorption near the edge can be far too high. So none of the figures in these notes is given as a value.", "The transition across r²SCAN's least direct gap, at a point near k = (0, 1, 0.38), is weak: its Kane energy 2|p|²/m is 0.07 eV, as a mean over polarisations (0.11 across c and 0.00 along c). No transition at that point up to 3.0 eV higher has a mean Kane energy of 1 eV.", "Averaged over polarisations, absorption reaches 1 per μm (10⁴ cm⁻¹) at 0.31 eV, which is at the band gap of 0.31 eV, and 10 per μm at 0.42 eV. At 589 nm (2.10 eV) it is 8.1 per μm.", "The polarisations' onsets lie close together: their spread, from where one reaches 1 per μm to where all do, is 0.07 eV.", "Up to 7 eV, the mean ε₂, smoothed by 0.1 eV, has peaks of 36 at 0.5 eV, 1.5 at 1.2 eV, 0.88 at 2.1 eV and 0.17 at 4.7 eV.", "With the ions held, the mean permittivity is 19.73 in the static limit, for a long-wave index of 4.44 and a birefringence of 3.222. At 589 nm the mean refractive index is 1.35 (1.23 across c and 1.63 along c), with a birefringence of 0.396. That photon's energy lies above the direct gap, so the index there is the real part of a complex one, and can change fast with the wavelength. The mean index rises by 0.0368 from 656 to 486 nm, for an Abbe number of 9.4, which doesn't count, since the crystal absorbs at or near those wavelengths.", "Sunlight (AM1.5G) offers 68.9 mA/cm² above the band gap of 0.31 eV, of which a film 500 nm thick on a mirror, with no reflection at its front, absorbs 66.9. With only the radiative loss of a perfect absorber with that gap, the film's efficiency would be 5.2%.", "The shift exceeds the gap that it corrects, so the strength of the absorption near the edge is uncertain. In a magnet one shift for all transitions is crude, and those within an ion's own shell, which colour many such crystals, are missing. Local fields, which are strong in a molecule or a molecular ion, would lower the index most along its bonds, and can halve the birefringence.", "The remaining notes are on the crystal's structure and ground state.", "The magnetic order is undecided, since a rougher run with opposed spins, which are slight within the atomic spheres, ended near or below parallel spins and wasn't followed up."]}, "run_times": {"this_property": ["HSE06 single point with band energies, 2 runs (20 atoms, 54 k-points, spin-polarised): 63 s (bands at 8 k-points) and 66 s (bands at 6 k-points) on 16 vCPUs (AMD EPYC).", "r²SCAN single point with independent-particle optics (20 atoms, 208 k-points, 105 bands, k·p interpolation between the k-points, spin-polarised): 35 s on 16 vCPUs (AMD EPYC).", "r²SCAN single point with independent-particle optics (20 atoms, 208 k-points, 1 k-point for the optics, 28 empty bands, spin-polarised): 27 s on 16 vCPUs (AMD EPYC).", "Together these used 51 vCPU-minutes."]}}